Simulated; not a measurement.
{"formula": "Fe3Ni4", "space_group": "Immm", "property": "Raman spectrum", "method": {"name": "harmonic modes at Γ, from force constants by displacements in r²SCAN", "program": "The DFT code, with our own scripts for the modes and their symmetries", "known_error": "In our tests on 8 metals, half of 23 measured Raman lines were met within 2.1%, but three were 13 to 15% off."}, "notes": ["The lines' areas aren't calculated.", "Scattering by magnons is left out.", "The k-points can move a metal's low modes far: in our tests a denser mesh raised one by half in one metal, and made a large imaginary one real in another.", "The remaining notes are on the crystal's structure and ground state.", "r²SCAN puts the magnetic metals Cr, Fe and Co too low in energy beside many of their compounds, so one that has been made can seem unstable, most of all where that element is among its competing phases.", "r²SCAN can give a metal moments that are too large, or that the real one lacks, and can choose the wrong order."], "caution": "Some of these results are doubtful; see the notes after them.", "structure": {"cell": {"a": 2.509, "b": 3.49, "c": 17.741}, "sites": [["Fe", "2a", 0, 0, 0], ["Fe", "4i", 0, 0, 0.1452], ["Ni", "4i", 0, 0, 0.2857], ["Ni", "4i", 0, 0, 0.4286]], "relaxed_in": "r²SCAN", "starting_structure": "a calculated one from the Alexandria database"}, "values": {"lines_allowed_by_symmetry": 9, "strongest_line_cm-1": null, "strongest_line_percent_of_area": null, "strongest_line_efficiency_1e-9_per_cm_per_sr": null, "total_efficiency_1e-9_per_cm_per_sr": null, "lines": [{"frequency_cm-1": 93, "symmetry": "B2g", "kinetic_energy_and_motion": "Fe 55%, Ni 45%"}, {"frequency_cm-1": 142, "symmetry": "B3g", "kinetic_energy_and_motion": "Ni 54%, Fe 46%"}, {"frequency_cm-1": 171, "symmetry": "B2g", "kinetic_energy_and_motion": "Ni 89%"}, {"frequency_cm-1": 200, "symmetry": "Ag", "kinetic_energy_and_motion": "Ni 57%, Fe 43%"}, {"frequency_cm-1": 201, "symmetry": "B2g", "kinetic_energy_and_motion": "Ni 66%, Fe 34%"}, {"frequency_cm-1": 217, "symmetry": "B3g", "kinetic_energy_and_motion": "Ni 89%"}, {"frequency_cm-1": 229, "symmetry": "Ag", "kinetic_energy_and_motion": "Ni 56%, Fe 44%"}, {"frequency_cm-1": 261, "symmetry": "Ag", "kinetic_energy_and_motion": "Ni 87%"}, {"frequency_cm-1": 286, "symmetry": "B3g", "kinetic_energy_and_motion": "Ni 57%, Fe 43%"}], "optical_modes_by_where_symmetry_allows_them": {"Raman": "3Ag + 3B2g + 3B3g", "infrared": "3B1u + 3B2u + 3B3u"}}, "ground_state": {"method": "r²SCAN", "program": "dft", "energy_above_hull_meV_per_atom": 21, "magnetic_order": "ferromagnetic"}, "notes_on_the_results": {"notes": ["In r²SCAN the crystal has no gap, so any laser would be in resonance.", "A separate calculation of its harmonic spectrum, by frozen waves, found no imaginary mode at its own wavevectors."]}, "run_times": {"this_property": ["r²SCAN finite-difference Γ-point phonons with their ground state (7 atoms, 1,280 k-points, spin-polarised): 9.9 min on 16 vCPUs (AMD EPYC)."]}}